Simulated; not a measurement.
{"formula": "Sr2La2CoFeO8", "space_group": "Pm", "property": "infrared spectrum", "method": {"name": "r²SCAN+U (U = 2.3 eV on Co and 2.5 eV on Fe), from the harmonic vibrations at Γ and the Born charges, with those charges from Berry phases, and with the electronic permittivity in PBEsol+U (U = 3.32 eV on Co and 3.5 eV on Fe)", "program": "dft", "known_error": "In our tests of r²SCAN on 200 measured infrared and Raman lines of 41 crystals, half of the frequencies were within 1.6% and nine in ten within 7%, soft ones worst, but no intensity was compared with a measurement; none of those tests was on a magnet."}, "notes": ["By symmetry, the optical modes are 24A′ + 15A″, seen in both Raman and infrared spectra.", "Only a few kinds of bond are examined in naming a mode's motion, so it may also stretch others.", "The lines are at their harmonic, transverse frequencies, and a negative one is imaginary. Stability away from Γ wasn't calculated. Intensities are areas, averaged over directions and for a mole of the formula as it's written. A relative one has the largest as 100. Brackets give the direction of the field that is absorbed. Only the main shares of the kinetic energy are given.", "The remaining notes are on the crystal's structure and ground state.", "In our tests on oxides, the gap in r²SCAN with a U missed measured ones by 0.5 eV on average, and was about as often too wide as too narrow.", "r²SCAN+U can choose the wrong magnetic order, or give one to a crystal that really has none.", "With a U, an order of the d orbitals can distort a crystal far more than it really does."], "caution": "Some of these results are doubtful; see the notes after them.", "structure": {"cell": {"a": 5.401, "b": 5.386, "c": 6.97, "beta": 112.72}, "sites": [["Sr", "1a", 0, 0, 0], ["Sr", "1b", 0.209, 0.5, 0.4233], ["La", "1a", 0.6993, 0, 0.4293], ["La", "1b", 0.4928, 0.5, 0.9924], ["Co", "1a", 0.35, 0, 0.7044], ["Fe", "1b", 0.8587, 0.5, 0.72], ["O", "1a", 0.2093, 0, 0.3756], ["O", "1a", 0.5338, 0, 0.0697], ["O", "1b", 0.0218, 0.5, 0.0341], ["O", "1b", 0.6791, 0.5, 0.3655], ["O", "2c", 0.1052, 0.2474, 0.7089], ["O", "2c", 0.6023, 0.25, 0.7163]], "relaxed_in": "r²SCAN+U (U = 2.3 eV on Co and 2.5 eV on Fe)", "starting_structure": "a calculated one from the Materials Project"}, "values": {"infrared_active_lines": 39, "strongest_line_cm-1": null, "as_calculated_for_the_unstable_structure": {"strongest_line_cm-1": 241, "its_intensity_km_per_mol": 2627, "total_intensity_km_per_mol": 13451, "highest_polar_longitudinal_frequency_cm-1": 686, "lines": [{"frequency_cm-1": -42, "symmetry": "A″ (∥ b)", "relative_intensity": 15, "raman_active": true, "kinetic_energy": "O 65%, La 31%"}, {"frequency_cm-1": 82, "symmetry": "A′ (⊥ b)", "relative_intensity": 14, "raman_active": true, "kinetic_energy": "La 61%, O 33%"}, {"frequency_cm-1": 90, "symmetry": "A′ (⊥ b)", "relative_intensity": 11, "raman_active": true, "kinetic_energy": "La 64%, O 25%"}, {"frequency_cm-1": 92, "symmetry": "A″ (∥ b)", "relative_intensity": 2, "raman_active": true, "kinetic_energy": "La 74%, O 21%"}, {"frequency_cm-1": 131, "symmetry": "A′ (⊥ b)", "relative_intensity": 0, "raman_active": true, "kinetic_energy": "Sr 89%"}, {"frequency_cm-1": 133, "symmetry": "A″ (∥ b)", "relative_intensity": 0, "raman_active": true, "kinetic_energy": "O 63%, Sr 29%"}, {"frequency_cm-1": 135, "symmetry": "A′ (⊥ b)", "relative_intensity": 3, "raman_active": true, "kinetic_energy": "La 48%, Sr 42%"}, {"frequency_cm-1": 138, "symmetry": "A″ (∥ b)", "relative_intensity": 3, "raman_active": true, "kinetic_energy": "Sr 61%, O 36%"}, {"frequency_cm-1": 152, "symmetry": "A″ (∥ b)", "relative_intensity": 0, "raman_active": true, "kinetic_energy": "Sr 37%, O 32%, La 29%"}, {"frequency_cm-1": 155, "symmetry": "A′ (⊥ b)", "relative_intensity": 0, "raman_active": true, "kinetic_energy": "La 52%, Sr 26%"}, {"frequency_cm-1": 162, "symmetry": "A′ (⊥ b)", "relative_intensity": 26, "raman_active": true, "kinetic_energy": "Sr 60%, O 27%"}, {"frequency_cm-1": 165, "symmetry": "A″ (∥ b)", "relative_intensity": 29, "raman_active": true, "kinetic_energy": "O 40%, Sr 35%"}, {"frequency_cm-1": 184, "symmetry": "A′ (⊥ b)", "relative_intensity": 0, "raman_active": true, "kinetic_energy": "Sr 36%, Co 34%, O 16%"}, {"frequency_cm-1": 192, "symmetry": "A′ (⊥ b)", "relative_intensity": 8, "raman_active": true, "kinetic_energy": "O 42%, Fe 37%"}, {"frequency_cm-1": 200, "symmetry": "A′ (⊥ b)", "relative_intensity": 14, "raman_active": true, "kinetic_energy": "O 46%, Co 18%, Fe 17%"}, {"frequency_cm-1": 206, "symmetry": "A′ (⊥ b)", "relative_intensity": 0, "raman_active": true, "kinetic_energy": "O 60%, La 19%, Co 16%"}, {"frequency_cm-1": 215, "symmetry": "A′ (⊥ b)", "relative_intensity": 0, "raman_active": true, "kinetic_energy": "La 40%, Sr 36%, Fe 19%"}, {"frequency_cm-1": 227, "symmetry": "A″ (∥ b)", "relative_intensity": 10, "raman_active": true, "kinetic_energy": "O 73%"}, {"frequency_cm-1": 241, "symmetry": "A′ (⊥ b)", "relative_intensity": 100, "raman_active": true, "kinetic_energy": "O 74%"}, {"frequency_cm-1": 242, "symmetry": "A″ (∥ b)", "relative_intensity": 0, "raman_active": true, "kinetic_energy": "O 93%"}, {"frequency_cm-1": 247, "symmetry": "A′ (⊥ b)", "relative_intensity": 11, "raman_active": true, "kinetic_energy": "O 85%"}, {"frequency_cm-1": 256, "symmetry": "A′ (⊥ b)", "relative_intensity": 12, "raman_active": true, "kinetic_energy": "O 94%"}, {"frequency_cm-1": 274, "symmetry": "A″ (∥ b)", "relative_intensity": 1, "raman_active": true, "kinetic_energy": "O 96%"}, {"frequency_cm-1": 291, "symmetry": "A″ (∥ b)", "relative_intensity": 2, "raman_active": true, "kinetic_energy": "O 81%"}, {"frequency_cm-1": 334, "symmetry": "A″ (∥ b)", "relative_intensity": 0, "raman_active": true, "kinetic_energy": "O 99%"}, {"frequency_cm-1": 347, "symmetry": "A′ (⊥ b)", "relative_intensity": 28, "raman_active": true, "kinetic_energy": "O 78%, Fe 19%"}, {"frequency_cm-1": 355, "symmetry": "A″ (∥ b)", "relative_intensity": 45, "raman_active": true, "kinetic_energy": "O 71%, Fe 24%"}, {"frequency_cm-1": 356, "symmetry": "A′ (⊥ b)", "relative_intensity": 20, "raman_active": true, "kinetic_energy": "O 79%, Fe 20%"}, {"frequency_cm-1": 374, "symmetry": "A′ (⊥ b)", "relative_intensity": 5, "raman_active": true, "kinetic_energy": "O 93%"}, {"frequency_cm-1": 394, "symmetry": "A′ (⊥ b)", "relative_intensity": 5, "raman_active": true, "kinetic_energy": "O 93%"}, {"frequency_cm-1": 399, "symmetry": "A′ (⊥ b)", "relative_intensity": 2, "raman_active": true, "kinetic_energy": "Co 50%, O 24%, Fe 23%"}, {"frequency_cm-1": 399, "symmetry": "A″ (∥ b)", "relative_intensity": 0, "raman_active": true, "kinetic_energy": "Co 46%, Fe 26%, O 24%"}, {"frequency_cm-1": 465, "symmetry": "A′ (⊥ b)", "relative_intensity": 6, "raman_active": true, "kinetic_energy": "O 99%"}, {"frequency_cm-1": 475, "symmetry": "A′ (⊥ b)", "relative_intensity": 2, "raman_active": true, "kinetic_energy": "O 97%", "motion": "stretches Fe–O"}, {"frequency_cm-1": 476, "symmetry": "A″ (∥ b)", "relative_intensity": 0, "raman_active": true, "kinetic_energy": "O 99%", "motion": "stretches Co–O and Fe–O"}, {"frequency_cm-1": 491, "symmetry": "A′ (⊥ b)", "relative_intensity": 3, "raman_active": true, "kinetic_energy": "O 97%"}, {"frequency_cm-1": 631, "symmetry": "A′ (⊥ b)", "relative_intensity": 0, "raman_active": true, "kinetic_energy": "O 100%", "motion": "stretches Fe–O and Co–O"}, {"frequency_cm-1": 645, "symmetry": "A′ (⊥ b)", "relative_intensity": 64, "raman_active": true, "kinetic_energy": "O 88%", "motion": "stretches Co–O and Fe–O"}, {"frequency_cm-1": 648, "symmetry": "A″ (∥ b)", "relative_intensity": 67, "raman_active": true, "kinetic_energy": "O 88%", "motion": "stretches Co–O and Fe–O"}]}}, "ground_state": {"method": "r²SCAN+U", "program": "dft", "energy_above_hull_meV_per_atom": 20, "magnetic_order": "antiferromagnetic"}, "notes_on_the_results": {"notes": ["HSE06 gave no electronic permittivity. In HSE06 the crystal doesn't keep its magnetic order. So PBEsol stood in for HSE06, with a U of 3.32 eV on Co and 3.5 eV on Fe. In our tests PBEsol+U's value was 8 to 34% above HSE06's in seven magnets, and 81% in one with a narrow gap, so it doesn't compare well with another crystal's in HSE06.", "No line or strength counts as a value, since the structure is unstable.", "The Born charges, as means over directions and each element's atoms, are 2.45 for Sr, 4.17 for La, 2.97 for Co, 4.46 for Fe and −2.58 for O. A line's dipole needn't follow from the mean Born charges, since their principal values run from 3.29 to 5.07 for Fe and from −4.01 to −1.51 for O.", "An imaginary frequency means that in r²SCAN+U the crystal would distort along that vibration. Moving the atoms along the vibration at 42i cm⁻¹ would lower the space group to P1.", "The remaining notes are on the crystal's structure and ground state.", "The crystal's relaxation began in space group Amm2 with 14 atoms in the primitive cell, and didn't keep that symmetry.", "Another structure of this formula, one from the Materials Project in space group Amm2, lies 19 meV per atom below the crystal."]}, "run_times": {"this_property": ["r²SCAN+U finite-difference Γ-point phonons with their ground state (28 atoms, 100 k-points, spin-polarised): 1.7 h on 16 vCPUs (AMD EPYC).", "r²SCAN+U single point with Berry-phase polarisation, 53 runs (28 atoms, 147 k-points, spin-polarised): 57 s to 5.5 min each on 16 vCPUs, summing to 1.8 h.", "HSE06 single point (28 atoms, 24 k-points, spin-polarised): 30 min on 16 vCPUs (AMD EPYC).", "PBEsol+U single point, 2 runs (28 atoms, 32 k-points, spin-polarised): 38 to 70 s each on 4 vCPUs (AMD EPYC).", "PBEsol+U single point (28 atoms, 100 k-points, spin-polarised): 21 s on 16 vCPUs (AMD EPYC).", "PBEsol+U search for the lowest filling of the orbitals (28 atoms, 8 k-points, spin-polarised, light settings): 5.6 min on 4 vCPUs (AMD EPYC).", "PBEsol+U single point with band energies, 2 runs (28 atoms, 100 k-points, spin-polarised): 25 s (bands at 21 k-points) and 1.8 min (bands at 125 k-points) on 16 vCPUs (AMD EPYC).", "PBEsol+U DFPT permittivity and Born charges with their ground state (28 atoms, 100 k-points, 864-point k-mesh for the field's response in a reduced basis, spin-polarised): 25 min on 32 vCPUs (Intel Xeon).", "Together these used 79 vCPU-hours."]}}